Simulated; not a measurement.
{"formula": "HfZrTiNi3PdAs4", "space_group": "Pm", "property": "Seebeck coefficient against doping and temperature", "of": {"carriers": "electrons"}, "method": {"name": "Boltzmann equation at a constant relaxation time, on r²SCAN's bands with spin–orbit coupling", "program": "The DFT code and BoltzTraP2 26.3.1", "known_error": "In our tests on six undoped semimetals at 300 K, it had the wrong sign in four, and missed the measured coefficients by 9 to 177 μV/K. In later tests with the DFT code on ScAs and WSi₂, whose bands overlap by over 1 eV, it had the right signs, and missed their small coefficients by up to 7 μV/K. Our only test on a doped crystal whose bands overlap by over 0.1 eV in r²SCAN was Cu₃SbSe₄, which is really a semiconductor, and there it missed measured coefficients by up to 340 μV/K."}, "notes": ["BoltzTraP2 interpolated the bands from 649 k-points that symmetry leaves distinct, and misses further points near the edges by about 3 meV.", "Each mass is that of one parabolic band with as many electrons and the same conductivity or Seebeck coefficient. Those are of the electrons alone, and count the undoped crystal's own among them.", "The values without an axis are for grains of all orientations side by side. In so low a symmetry the axes are the conductivity's principal ones, which are found anew at each doping and temperature.", "While one sign of carrier conducts, the coefficient depends on how the relaxation time changes with energy, and not on its length. The second set of values has scattering in proportion to the density of states, which in doped crystals missed measurements by more, nearly always falling short, and sometimes had the wrong sign. Among undoped semimetals it had the measured sign in CoSi, NbP, NbAs, TaAs and ScAs, but on r²SCAN's bands not in Fe₂VAl.", "Doping only moves the Fermi level in the static crystal's bands, which is crude at 10²¹ per cm³. Phonon drag and polarons are left out, and whether the crystal can be so doped or so heated isn't calculated."], "caution": "Some of these results are doubtful; see the notes after them.", "values": {"net_doping_per_cm3": [1e+18, 1e+19, 1e+20, 1e+21], "seebeck_coefficient_microvolt_per_K": {"300 K": [-6, -7, -17, -70], "600 K": [-11, -12, -20, -73], "900 K": [-13, -14, -18, -54]}, "seebeck_coefficient_with_scattering_by_density_of_states_microvolt_per_K": {"300 K": [18, 18, 26, 47], "600 K": [26, 26, 29, 43], "900 K": [29, 29, 30, 36]}, "seebeck_coefficient_by_axis_microvolt_per_K": {"best conducting": {"300 K": [10, 10, 5, -40], "600 K": [30, 29, 23, -30], "900 K": [34, 34, 31, -3]}, "second": {"300 K": [-36, -37, -48, -84], "600 K": [-65, -66, -75, -102], "900 K": [-61, -61, -67, -96]}, "third": {"300 K": [-15, -16, -36, -98], "600 K": [-54, -55, -63, -110], "900 K": [-85, -85, -87, -100]}}, "conductivity_over_relaxation_time_1e18_per_ohm_m_s": {"300 K": [14, 14, 14, 23], "600 K": [18, 18, 19, 23], "900 K": [23, 23, 23, 26]}, "conductivity_over_relaxation_time_by_axis_1e18_per_ohm_m_s": {"best conducting": {"300 K": [24, 24, 24, 27], "600 K": [30, 30, 30, 30], "900 K": [38, 38, 38, 36]}, "second": {"300 K": [12, 12, 12, 25], "600 K": [15, 15, 15, 24], "900 K": [19, 19, 19, 24]}, "third": {"300 K": [7.0, 7.0, 7.2, 15], "600 K": [10, 10, 11, 16], "900 K": [13, 13, 13, 17]}}, "undoped_seebeck_coefficient_microvolt_per_K": {"300 K": -6, "600 K": -11, "900 K": -13}, "undoped_seebeck_coefficient_with_scattering_by_density_of_states_microvolt_per_K": {"300 K": 17, "600 K": 26, "900 K": 29}, "undoped_seebeck_coefficient_by_axis_microvolt_per_K": {"best conducting": {"300 K": 10, "600 K": 30, "900 K": 34}, "second": {"300 K": -36, "600 K": -65, "900 K": -61}, "third": {"300 K": -14, "600 K": -54, "900 K": -85}}, "undoped_conductivity_over_relaxation_time_1e18_per_ohm_m_s": {"300 K": 14, "600 K": 18, "900 K": 23}, "undoped_conductivity_over_relaxation_time_by_axis_1e18_per_ohm_m_s": {"best conducting": {"300 K": 24, "600 K": 30, "900 K": 38}, "second": {"300 K": 12, "600 K": 15, "900 K": 19}, "third": {"300 K": 6.9, "600 K": 10, "900 K": 13}}, "undoped_carriers_of_each_sign_per_cm3": {"300 K": 1.8e+20, "600 K": 3.6e+20, "900 K": 6.3e+20}, "fermi_level_above_the_conduction_band_bottom_eV": {"300 K": [0.09, 0.1, 0.11, 0.18], "600 K": [0.07, 0.07, 0.08, 0.15], "900 K": [0.05, 0.05, 0.06, 0.12]}, "conductivity_mass_in_electron_masses": {"300 K": [0.72, 0.72, 0.8, 1.4], "600 K": [1.3, 1.3, 1.3, 1.7], "900 K": [1.9, 1.9, 1.9, 2.1]}, "seebeck_mass_in_electron_masses": {"300 K": [1.2, 1.2, 1.4, 3.1], "600 K": [2.2, 2.2, 2.3, 2.9], "900 K": [2.5, 2.5, 2.5, 2.6]}, "highest_power_factor_over_relaxation_time_1e10_W_per_m_K2_s": {"300 K": 11, "600 K": 12, "900 K": 7.4}, "doping_at_that_power_factor_per_cm3": {"300 K": 1e+21, "600 K": 1e+21, "900 K": 1e+21}, "seebeck_coefficient_at_that_power_factor_microvolt_per_K": {"300 K": -70, "600 K": -73, "900 K": -54}, "overlap_of_these_bands_eV": 0.2}, "structure": {"cell": {"a": 6.394, "b": 3.782, "c": 7.291, "beta": 90.4}, "sites": [["Hf", "1a", 0, 0, 0], ["Zr", "1b", 0.0674, 0.5, 0.3845], ["Ti", "1b", 0.555, 0.5, 0.5058], ["Ni", "1a", 0.3765, 0, 0.2559], ["Ni", "1a", 0.9144, 0, 0.6367], ["Ni", "1b", 0.1605, 0.5, 0.7535], ["Pd", "1b", 0.6771, 0.5, 0.1177], ["As", "1a", 0.2943, 0, 0.5904], ["As", "1a", 0.7632, 0, 0.3341], ["As", "1b", 0.292, 0.5, 0.0623], ["As", "1b", 0.7735, 0.5, 0.7899]], "relaxed_in": "r²SCAN", "starting_structure": "a calculated one from the Open Quantum Materials Database"}, "ground_state": {"method": "r²SCAN", "program": "dft", "energy_above_hull_meV_per_atom": 21, "magnetic_order": "none"}, "notes_on_the_results": {"notes": ["The undoped crystal's own electrons and holes change the coefficient by 10 μV/K or more up to 10²¹ per cm³ at 300 K, up to 10²¹ at 600 K and up to 10²¹ at 900 K, and the second set's often at heavier doping and lower temperature too. Those values hang on the overlap, and on giving electrons and holes the same relaxation time. r²SCAN can close a real gap. HSE06 gives these bands no gap.", "The bands have an overlap of 0.20 eV, against an overlap of 0.22 eV without spin–orbit coupling. A narrow gap or an overlap can change much with the method, and these results with it.", "Within 0.3 eV of their bottom, the conduction bands have minima at a point near k = (0.15, 0, 0.48) (2 valleys), at the zone-boundary point k = (0, 0.5, 0.5) (one valley, 0.16 eV higher), at a point near k = (0.48, 0.35, −0.48) (2 valleys, 0.18 eV higher) and at the zone-boundary point k = (0, 0.5, 0.5) (one valley, 0.22 eV higher). Here k is in the reciprocal axes of the conventional cell. Valleys with a barrier of under 15 meV between them count as one.", "If the real crystal has a gap, even HSE06 may leave it too narrow or closed, since the structure was relaxed without one, which can move the bonds that set it.", "The undoped values hang on the overlap, and the coefficient above all on the assumption that electrons and holes have the same relaxation time. At 300, 600 and 900 K the two sets disagree even in its sign, so the bands alone don't settle it.", "The highest power factor is sought among the dopings of 10¹⁷ to 10²¹ per cm³ that give the coefficient the carriers' own sign, and leave the Fermi level within 0.5 eV of the overlap. At 300, 600 and 900 K it is still rising at one of those limits. At 300, 600 and 900 K its coefficient is under 100 μV/K in size, so the carriers' own conduction of heat would leave a poor thermoelectric."]}, "run_times": {"this_property": ["r²SCAN+SOC single point with band energies, 6 runs (11 atoms, 288 k-points): from 66 s (bands at 129 k-points) to 4.5 min (bands at 146 k-points) on 16 vCPUs, summing to 13 min.", "BoltzTraP2, band interpolation and Boltzmann transport (11 atoms, 22 bands, 649 irreducible k-points): 42 s on 4 vCPUs (AMD EPYC).", "BoltzTraP2, band interpolation and search for valleys (11 atoms, 22 bands, 649 irreducible k-points): 26 s on 4 vCPUs (AMD EPYC).", "Together these used 3.6 vCPU-hours."]}}